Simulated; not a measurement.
{"formula": "Cs2MoF7", "space_group": "C2/c", "property": "refractive index and optical absorption", "method": {"name": "r²SCAN+U by independent particles, moved to HSE06's gap, without excitons, local fields, phonons or spin–orbit coupling", "program": "dft", "known_error": "We have no test on magnets, and in our tests on 54 other crystals with direct gaps over 1.2 eV, it missed the refractive index measured below the gap by 3% on average."}, "notes": ["In a magnet one shift for all transitions is crude, and those within an ion's own shell, which colour many such crystals, are missing.", "The onsets share the error of HSE06's gap. In our one test on a magnet of a 4d or 5d metal HSE06's gap was about 2 eV wider than the measured one, and in 44 magnetic insulators of 3d metals it missed by 0.7 eV on average.", "Coordinates of k are in the reciprocal axes of the conventional cell.", "The remaining notes are on the crystal's structure and ground state.", "The gap in r²SCAN+U may be too narrow, but a U on Mo or W can also open a gap in a crystal that is really a metal.", "r²SCAN+U can choose the wrong magnetic order, or give one to a crystal that really has none.", "A U can give moments to a compound with one d electron that really has none, as it does the metal SrVO₃, and VO₂, whose ions really pair."], "caution": "Some of these results are doubtful; see the notes after them.", "values": {"refractive_index_at_long_wavelengths": 1.6, "electronic_permittivity": 2.57, "refractive_index_at_589_nm": 1.63, "refractive_index_at_589_nm_by_polarisation": {"at 5° from a": 1.61, "along b": 1.62, "nearly perpendicular to the ab plane": 1.65}, "birefringence_at_long_wavelengths": 0.039, "birefringence_at_589_nm": 0.041, "abbe_number": null, "onset_of_direct_absorption_at_1_per_μm_eV": 5.04, "onset_above_band_gap_eV": 2.7, "onset_of_direct_absorption_at_10_per_μm_eV": 5.67, "direct_absorption_at_589_nm_per_μm": 0, "efficiency_of_an_ideal_solar_cell_0.5_μm_thick_by_direct_absorption_percent": 0.7}, "structure": {"cell": {"a": 15.056, "b": 6.626, "c": 10.911, "beta": 136.91}, "sites": [["Cs", "8f", 0.1633, 0.199, 0.247], ["Mo", "4e", 0, 0.7201, 0.25], ["F", "4e", 0, 0.4192, 0.25], ["F", "8f", 0.0835, 0.0379, 0.9074], ["F", "8f", 0.0869, 0.2872, 0.68], ["F", "8f", 0.1586, 0.3663, 0.9842]], "relaxed_in": "r²SCAN+U (U = 2.7 eV on Mo)", "starting_structure": "a calculated one from the Alexandria database"}, "ground_state": {"method": "r²SCAN+U", "program": "dft", "energy_above_hull_meV_per_atom": 0, "magnetic_order": "ferromagnetic", "kind_of_order_is_decided_in_this_method": false}, "notes_on_the_results": {"notes": ["Every transition is moved up by 0.51 eV, which makes the least direct gap 2.35 eV, as in HSE06. That is also its band gap, to within 0.02 eV.", "The transition across r²SCAN+U's least direct gap, at a point near k = (0, 0.27, 0), is forbidden or nearly so: its Kane energy 2|p|²/m is under 0.01 eV. No transition at that point up to 3.0 eV higher has a mean Kane energy of 1 eV.", "Direct absorption that is under 1 per μm, but can still matter in a thick piece, begins at the least direct gap of 2.35 eV.", "Some polarisation reaches 1 per μm at 2.36 eV, but from 2.39 to 4.57 eV none does, and only at 5.07 eV do they all. The first polarisation lies at 19° from a and the last at 17° from a, 2° apart. In between, the strongest absorption falls back to 0.00 per μm, at 2.56 eV.", "Up to 9 eV, the mean ε₂, smoothed by 0.1 eV, has peaks of 1.3 at 5.8 eV, 1.2 at 6.4 eV, 0.94 at 7.5 eV and 2.8 at 8.6 eV.", "The mean index rises by 0.0103 from 656 to 486 nm, for an Abbe number of 60.9, which doesn't count, since the crystal absorbs at or near those wavelengths.", "Sunlight (AM1.5G) offers 8.4 mA/cm² above the band gap of 2.34 eV, of which a film 500 nm thick on a mirror, with no reflection at its front, absorbs 0.4. With only the radiative loss of a perfect absorber with that gap, a film's efficiency would be 0.7%.", "A weaker band lies below the main absorption, and the onset at 1 per μm may be either's.", "The remaining notes are on the crystal's structure and ground state.", "The magnetic order is undecided, since the lowest states are too close to rank with confidence."]}, "run_times": {"this_property": ["HSE06 single point with band energies (20 atoms, 24 k-points, bands at 4 k-points, spin-polarised): 79 s on 16 vCPUs (Intel Xeon).", "r²SCAN+U single point with independent-particle optics (20 atoms, 108 k-points, 54-point k-mesh for the optics, 165 bands, k·p interpolation between the k-points, spin-polarised): 27 s on 16 vCPUs (AMD EPYC).", "r²SCAN+U single point with independent-particle optics (20 atoms, 108 k-points, 1 k-point for the optics, 42 empty bands, spin-polarised): 48 s on 16 vCPUs (Intel Xeon).", "Together these used 41 vCPU-minutes."]}}